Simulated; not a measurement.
{"formula": "Ba6IrPtAu2", "space_group": "R3", "property": "Mössbauer parameters", "of": {"nucleus": "193Ir"}, "method": {"name": "r²SCAN", "program": "dft", "known_error": "These runs use's own PAW data, which differ from the ground state's."}, "notes": ["Spin–orbit coupling is left out, which can move the gradients at and beside Ir, Pt and Au. In our tests it moved some heavy elements' by next to nothing, and Bi's in Bi₂Se₃ by over half."], "values": {"sites": {"Ir": {"isomer_shift_mm_per_s": 2.99, "quadrupole_splitting_mm_per_s": -0.19, "Vzz_1e21_V_per_m2": -1.22, "asymmetry": 0, "Vzz_axis": "along c"}}}, "structure": {"cell": {"a": 7.975, "c": 22.147}, "sites": [["Ba", "9b", 0.0008, 0.3685, 0], ["Ba", "9b", 0.0412, 0.6954, 0.8365], ["Ir", "3a", 0, 0, 0.2562], ["Pt", "3a", 0, 0, 0.7555], ["Au", "3a", 0, 0, 0.0686], ["Au", "3a", 0, 0, 0.5701]], "relaxed_in": "r²SCAN", "starting_structure": "a calculated one from the Alexandria database"}, "ground_state": {"method": "r²SCAN", "program": "dft", "energy_above_hull_meV_per_atom": 61, "magnetic_order": "none"}, "notes_on_the_results": {"notes": ["The parameters are for atoms at rest. Velocities are for the γ ray of 73 keV. The splitting has the sign of eQVzz, for the ground level's tabulated quadrupole moment Q of +751 mb (Stone, IAEA, INDC(NDS)-0833, 2021).", "At Ir, a coarser mesh of k-points changes the quadrupole splitting by 0.02 mm/s.", "By Löwdin's projections in the DFT code, Ir's d orbitals hold 8.37 electrons, and dxy + dx²−y² − (dxz + dyz)/2 − dz² is +0.02, with z along the axis of Vzz. These counts move charge from anions to cations, so they compare only between sites with like neighbours, and to about 0.03 electron. A positive imbalance makes Vzz more positive, but uneven p orbitals, which aren't counted, often outweigh it.", "The isomer shift is against Ir metal, from the density at the nucleus by a straight line that is fitted to the measured shifts of 7 sites. So few sites make the known error itself unsure, and five of them are complex ions, which we calculated in salts of our own choice."]}, "run_times": {"this_property": ["r²SCAN single point with electric field gradients (10 atoms, 11×11×11 k-mesh): 2.1 min on 16 vCPUs (Intel Xeon).", "r²SCAN single point with electric field gradients on a coarser k-mesh as a check (10 atoms, 448 k-points): 3.9 min on 4 vCPUs (Intel Xeon).", "r²SCAN single point (10 atoms, 245 k-points): 21 s on 16 vCPUs (AMD EPYC).", "Together these used 55 vCPU-minutes."]}}